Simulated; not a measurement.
{"formula": "ScPd4Ga2Al", "space_group": "R-3m", "property": "relaxed structure and formation energy", "method": {"name": "r²SCAN", "program": "dft", "known_error": "On alloys and other crystals with few anions or none in our tests, it missed measured formation enthalpies by 0.05 eV per atom and volumes by 1.5% on average. Its competing phases and elements may have used any of our builds. Put on one zero, their energies agreed within 0.13 meV per atom in nine of ten, but about one magnetic run in fifty ended in another state."}, "notes": ["A learned potential took the relaxation's first steps, and DFT finished it. No distortion of lower symmetry was looked for, except any that an order of spins or orbitals brings, so the crystal may be unstable against one.", "The hull is built from a list of measured and predicted phases of these elements, in the same method. Most of those were relaxed by a learned potential and then loosely by DFT, which in a few left the potential's cell as it was.", "In our tests the cohesive energies of 22 transition metals missed by 0.4 eV per atom on average, and a compound carries its elements' errors in proportion.", "The states at the Fermi level are averaged over about 0.1 eV.", "A label such as Pd1 counts that element's sites, in the structure's order.", "Our list of phases has no other structure of this formula, so none was compared."], "values": {"formation_energy_eV_per_atom": -0.807, "energy_above_hull_meV_per_atom": 43, "cohesive_energy_eV_per_atom": 4.52, "band_gap_eV": 0.0, "states_at_fermi_level_per_eV_per_atom": 0.4, "unenhanced_sommerfeld_coefficient_mJ_per_K2_per_mol_of_atoms": 0.95, "density_g_per_cm3": 8.72, "volume_Å3_per_atom": 15.16, "magnetic_order": "none", "dimensions_of_bonding": 3, "is_polar": false, "nearest_neighbours_Å": {"Pd–Al": 2.52, "Pd–Ga": 2.62, "Sc–Pd": 2.77}, "neighbours": {"Sc": "8 Pd (6 at 2.77 and 2 at 2.80 Å) and 6 Ga at 3.08 Å", "Pd1": "3 Al at 2.67 Å, 4 Ga (1 at 2.67 and 3 at 2.76 Å), 1 Sc at 2.80 Å and 6 Pd (3 at 3.01 and 3 at 3.06 Å)", "Pd2": "1 Al at 2.52 Å, 4 Ga (3 at 2.62 and 1 at 2.84 Å), 3 Sc at 2.77 Å and 3 Pd at 3.06 Å", "Ga": "8 Pd at 2.62 to 2.84 Å and 3 Sc at 3.08 Å", "Al": "8 Pd (2 at 2.52 and 6 at 2.67 Å) [cube]"}, "shortest_distances_of_other_pairs_Å": {"Ga–Al": 3.15}, "lowest_mixture_of_other_formulas": [{"formula": "ScPd3Ga2", "space_group": "P6_3/mmc", "share_of_atoms": 0.75, "formation_energy_eV_per_atom": -0.824, "structure_is_by_analogy": true}, {"formula": "PdAl", "space_group": "P2_13", "share_of_atoms": 0.25, "formation_energy_eV_per_atom": -0.926, "structure_is_from": "the Materials Project"}], "energy_above_that_mixture_meV_per_atom": 43}, "structure": {"cell": {"a": 4.405, "c": 21.661}, "sites": [["Sc", "3a", 0, 0, 0], ["Pd", "6c", 0, 0, 0.1295], ["Pd", "6c", 0, 0, 0.3839], ["Ga", "6c", 0, 0, 0.2529], ["Al", "3b", 0, 0, 0.5]], "relaxed_in": "r²SCAN", "before_relaxation": {"source": "a calculated one from the Alexandria database", "space_group": "R-3m", "cell": {"a": 4.451, "c": 21.777}, "sites": [["Sc", "3a", 0, 0, 0], ["Pd", "6c", 0, 0, 0.1299], ["Pd", "6c", 0, 0, 0.3836], ["Ga", "6c", 0, 0, 0.2541], ["Al", "3b", 0, 0, 0.5]]}}, "notes_on_the_results": {"notes": ["The formation energy is relative to hcp Sc (ferromagnetic in r²SCAN, unlike the real metal; the moments lower that metal by about 40 meV per Sc atom), fcc Pd (ferromagnetic in r²SCAN, unlike the real metal; the moments lower that metal by about 10 meV per Pd atom), α-Ga and fcc Al.", "No lower state came from starting with parallel spins."]}, "run_times": {"relaxation_and_ground_state": ["The learned potential PET-MAD, first guess at the structure, which DFT may not use (8 atoms): 13 s on 4 vCPUs (AMD EPYC).", "r²SCAN single point, 5 runs (8 atoms): from 8 s (108 k-points, spin-polarised) to 18 s (864 k-points) on 4 vCPUs (AMD EPYC), summing to 58 s.", "r²SCAN relaxation (8 atoms, 338 k-points, 6 steps): 18 s on 4 vCPUs (AMD EPYC).", "r²SCAN relaxation (8 atoms, 864 k-points, 4 steps): 11 s on 16 vCPUs (AMD EPYC).", "r²SCAN single point with band energies (8 atoms, 392 k-points, bands at 180 k-points): 25 s on 4 vCPUs (AMD EPYC).", "Together these used 11 vCPU-minutes."]}}